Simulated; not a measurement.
{"formula": "ZnBeTe2", "space_group": "Pmn2_1", "property": "surface energy and band edges", "of": {"face": "(0 1 0)", "termination": "ZnTe, with BeTe at 2.08 Å beneath it as cut"}, "method": {"name": "r²SCAN+rVV10 on a slab, with HSE06 for the band edges that are marked so", "program": "dft", "known_error": "In our tests on ten faces, ionisation energies were on average 0.4 eV off in HSE06 and 0.8 in r²SCAN, and up to 1.1 and 1.7 too low (MgO), and seven faces' affinities 0.3 and 0.4 eV off on average, and up to 0.9 and 1.2; the surface energy is untested."}, "notes": ["The band edges are the crystal's own, and leave out the face's states in the gap.", "The cut breaks 8.3 Zn–Te (2.62 Å) bonds per nm², for the two new faces together.", "The slab is bare and stoichiometric. A learned potential (PET-OMat) chose its cut and starting positions, from which r²SCAN+rVV10 relaxed it, with its middle held. A reconstruction may have been missed.", "The remaining notes are on the crystal's structure and ground state.", "The gap in r²SCAN+rVV10 is typically 20 to 30% too narrow, by our tests.", "With spin–orbit coupling a gap in r²SCAN+rVV10 is usually too narrow, so it needn't be nearer the real one than the gap without."], "structure": {"cell": {"a": 4.134, "b": 8.298, "c": 5.859}, "sites": [["Zn", "2a", 0, 0.1342, 0], ["Be", "2a", 0, 0.6169, 0.0014], ["Te", "2a", 0, 0.3887, 0.2672], ["Te", "2a", 0, 0.8625, 0.229]], "relaxed_in": "r²SCAN+rVV10", "starting_structure": "a calculated one from the Alexandria database", "slab": {"atoms": 24, "thickness_A": 24.9, "surface_cell": {"a": 4.13, "b": 5.86, "gamma": 90.0}}}, "values": {"surface_energy_J_per_m2": 0.49, "ionisation_energy_eV": 5.26, "electron_affinity_eV": 3.06, "ionisation_energy_hse06_eV": 5.49, "electron_affinity_hse06_eV": 2.87, "gap_at_face_eV": 2.09, "empty_surface_states_below_conduction_bottom_eV": 0.1, "tensile_surface_stress_averaged_over_directions_N_per_m": 0.4, "outer_atoms_move_out_from_slab_middle_A": {"Te": 0.22, "Zn": -0.49}}, "ground_state": {"method": "r²SCAN+rVV10", "program": "dft", "energy_above_hull_meV_per_atom": 13, "magnetic_order": "none"}, "notes_on_the_results": {"notes": ["The values leave out spin–orbit coupling, which takes the crystal's gap from 2.20 to 1.95 eV, and can move both band edges."]}, "run_times": {"this_property": ["The learned potential PET-OMat, first guess at the structure, which DFT may not use (8 atoms): 13 s on 4 vCPUs (Intel Xeon).", "The learned potential PET-OMat, screening and relaxations of candidate slabs, 3 runs (at most 128 atoms): from 18 s (1 face) to 3.2 min (13 faces) on 16 vCPUs, summing to 4.2 min.", "r²SCAN+rVV10 relaxation in a fixed cell, 6 runs (cell with vacuum): from 14 s (16 atoms, 12 k-points, 4 steps) to 45 s (64 atoms, 4 k-points, 4 steps) on 16 vCPUs (AMD EPYC), summing to 2.8 min.", "r²SCAN+rVV10 single point, 7 runs: from 9 s (8 atoms, 60 k-points) to 50 s (24 atoms, 20 k-points, cell with vacuum) on 4 vCPUs (AMD EPYC), summing to 2.6 min.", "r²SCAN+rVV10 single point, 6 runs (cell with vacuum): from 16 s (40 atoms, 4 k-points) to 45 s (64 atoms, 4 k-points) on 16 vCPUs (AMD EPYC), summing to 2.8 min.", "r²SCAN+rVV10 single point with band energies, 3 runs (cell with vacuum): from 41 s (24 atoms, 20 k-points, bands at 33 k-points) to 2.1 min (64 atoms, 4 k-points, bands at 14 k-points) on 16 vCPUs (AMD EPYC), summing to 3.8 min.", "r²SCAN+rVV10 single point with band energies, 2 runs (8 atoms, bands at 1 k-point): 9 s (32 k-points) and 10 s (64 k-points) on 4 vCPUs (AMD EPYC).", "HSE06 single point with band energies (8 atoms, 64 k-points, bands at 1 k-point): 33 s on 16 vCPUs (AMD EPYC).", "HSE06 single point, 3 runs (cell with vacuum): from 82 s (16 atoms, 9 k-points) to 32 min (40 atoms, 4 k-points) on 16 vCPUs (AMD EPYC), summing to 38 min.", "Together these used 14 vCPU-hours.", "These runs were for 3 cuts of its faces together."]}}